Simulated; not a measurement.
{"material": "amorphous C₇₄Si₂₆ at 2.284 g/cm³", "family": "covalent amorphous films", "design": {"base": "C", "second": "Si", "second_percent": 26, "third": null, "third_percent": 0, "fourth": null, "fourth_percent": 0, "packing": 80}, "nominal_atomic_percent": {"C": 74.0, "Si": 26.0}, "method": "One cell of this glass, which learned potentials quenched from the melt and DFT then relaxed. One cell's values scatter about the glass's. Springs hindered gas molecules from forming while it was hot, and where there is Si they also hinder any O from bonding to C or H. The density is an input. So fast a quench leaves far more dangling bonds than a real film has, and the composition may really crystallise or unmix. VASP then calculated the cells in r²SCAN+rVV10 at one k-point, without spin. A cell counts as relaxed if no force is over 0.15 eV/Å. A learned potential proposes how the ions follow a strain or a field, and directions in which it slides are pinned. That can leave one cell's modulus a fifth too high. The moduli are Voigt's averages, an upper bound. Neighbours are counted within 0.4 Å of the sum of their covalent radii but not across four-membered rings, and their means are over the atoms other than hydrogen. The mean bond length averages each kind of bond's median, and leaves out bonds to hydrogen. The formation energy is from the elements' crystals and molecules, whose runs had their own cutoff and k-meshes, with no correction. The electrons' responses are plain r²SCAN's. The spectrum is of independent electrons on a finer mesh, with the empty bands raised by HSE06's shift. The index is at 633 nm, from ε∞ in a finite field, with that spectrum's dispersion. A defect's absorption can pull a cell's index below √ε∞.", "check_against_measurements": {"summary": "Against measurements on deposited films, at their measured densities, this method's mean error, and its root-mean-square error in a change, were: Young's modulus 15% high and 31% (9 cases, and 4 with no value); index 31% high and 76% (10 cases, and 7 with no value); dielectric constant κ 4% low and 23% (13 cases, and 1 with no value). Over amorphous materials of all sorts, they were 1% high and 2% for 50 bond lengths, and 1% high and 13% for 53 coordination numbers. The index did no better than predicting no change. No formation energy or thermal conductivity was compared.", "properties": {"Young's modulus": {"bar": "missed, with an error in a change of 31%, against a bar of 22% and 143% for predicting no change", "least_change_taken_as_resolved": "37%"}, "dielectric constant κ": {"bar": "missed, with an error in a change of 23%, against a bar of 15% and 40% for predicting no change", "least_change_taken_as_resolved": "27%"}, "mean bond length": {"bar": "missed, with an error in a change of 2.7% among films, against a bar of 2% and 22% for predicting no change", "least_change_taken_as_resolved": "4%"}, "mean coordination number": {"bar": "missed, with an error in a change of 13% (15% among films), against a bar of 10% and 69% for predicting no change", "least_change_taken_as_resolved": "17%"}}, "failed": {"refractive index": "an error in a change of 76%, against a bar of 3.5% and 18% for predicting no change"}}, "atoms_in_the_cell": {"C": 74, "Si": 26}, "density_g_per_cm3": 2.284, "youngs_modulus_gpa": 191.274, "mean_coordination": 3.3, "mean_bond_length_angstrom": 1.717, "formation_energy_ev_per_atom": 0.544, "pressure_gpa": -3.024, "bulk_modulus_gpa": 116.242, "shear_modulus_gpa": 78.023, "hse06_gap_between_levels_at_gamma_ev": 0.421, "failures": ["It gave no response to a field. Its ε∞ was very uneven or far too large, as a level in the gap can make it, and is left out."], "structure_from_the_learned_potential": {"cubic_cell_side_angstrom": 10.558, "positions_angstrom": {"C": [[9.505, 4.478, 4.638], [3.576, 4.656, 1.445], [7.601, 3.276, 7.481], [0.675, 7.192, 7.636], [9.973, 0.7, 8.353], [2.348, 2.845, 2.628], [1.4, 0.004, 0.861], [5.208, 10.4, 1.238], [0.573, 8.895, 9.484], [6.817, 5.83, 0.687], [7.334, 7.99, 9.021], [0.889, 5.137, 9.513], [1.028, 2.79, 10.164], [0.73, 7.508, 9.002], [0.282, 4.53, 1.216], [10.04, 2.311, 6.223], [7.854, 6.495, 4.003], [8.105, 8.281, 9.982], [3.995, 5.99, 1.085], [8.314, 5.351, 4.662], [1.113, 9.188, 0.282], [2.727, 4.507, 5.764], [8.531, 8.142, 2.252], [4.58, 1.906, 9.278], [4.95, 3.1, 3.974], [10.345, 3.767, 2.326], [2.449, 8.076, 5.507], [9.504, 1.776, 7.538], [3.331, 2.004, 6.376], [3.826, 7.279, 1.647], [8.622, 7.65, 3.587], [6.22, 5.249, 6.298], [9.286, 9.238, 1.813], [4.846, 0.311, 3.721], [9.446, 0.566, 9.769], [9.985, 8.248, 5.668], [1.97, 5.7, 6.024], [1.51, 6.76, 3.721], [4.04, 3.413, 0.685], [5.149, 9.567, 4.244], [7.295, 4.641, 5.481], [0.83, 6.475, 9.929], [9.49, 8.445, 4.454], [2.918, 9.19, 5.949], [1.262, 5.905, 7.238], [9.342, 3.454, 5.681], [9.733, 2.454, 2.037], [0.64, 5.819, 3.113], [2.945, 4.15, 2.685], [10.425, 4.596, 3.489], [5.338, 9.806, 8.626], [1.874, 3.55, 7.891], [5.483, 8.448, 3.485], [6.82, 3.593, 2.048], [1.727, 2.551, 8.893], [0.894, 6.8, 0.743], [5.185, 10.437, 7.41], [4.612, 3.292, 9.875], [0.639, 5.798, 1.666], [2.018, 6.852, 5.064], [5.755, 6.536, 5.981], [2.113, 1.746, 3.65], [1.311, 4.852, 8.186], [5.333, 7.61, 6.736], [0.059, 8.247, 6.818], [8.324, 2.335, 8.159], [2.636, 3.366, 6.643], [2.56, 0.644, 0.258], [1.27, 8.108, 1.125], [8.082, 3.716, 6.265], [6.835, 4.78, 1.405], [5.092, 0.712, 2.343], [5.12, 4.383, 9.213], [0.635, 4.141, 10.471]], "Si": [[4.842, 9.227, 6.046], [5.205, 5.971, 10.144], [6.858, 3.225, 4.044], [5.09, 2.631, 2.158], [0.716, 1.34, 5.144], [9.459, 9.423, 10.516], [4.881, 1.786, 7.435], [1.68, 10.464, 2.825], [5.907, 6.751, 4.148], [7.989, 2.332, 1.301], [5.587, 7.888, 8.536], [2.563, 2.346, 0.872], [8.585, 1.424, 3.311], [2.216, 0.246, 6.692], [0.439, 9.865, 7.902], [3.865, 1.709, 4.556], [3.943, 4.693, 4.221], [2.844, 1.049, 9.066], [7.795, 1.461, 9.744], [0.026, 1.454, 0.535], [5.243, 8.552, 1.645], [7.293, 7.583, 0.998], [2.339, 8.059, 2.599], [5.572, 0.461, 10.036], [5.911, 4.002, 7.602], [9.982, 9.999, 3.407]]}}, "structure_relaxed_by_dft": {"cubic_cell_side_angstrom": 10.558, "positions_angstrom": {"C": [[9.534, 4.488, 4.669], [3.57, 4.669, 1.425], [7.639, 3.333, 7.544], [0.63, 7.147, 7.629], [9.935, 0.673, 8.382], [2.375, 2.839, 2.662], [1.448, 10.529, 0.862], [5.147, 10.433, 1.162], [0.449, 8.841, 9.505], [6.77, 5.837, 0.679], [7.457, 7.861, 8.85], [0.898, 5.106, 9.53], [1.068, 2.77, 10.199], [0.673, 7.467, 9.005], [0.3, 4.512, 1.242], [10.108, 2.378, 6.335], [7.809, 6.422, 3.94], [7.987, 8.258, 9.945], [3.94, 6.006, 1.054], [8.319, 5.302, 4.636], [1.093, 9.171, 0.283], [2.713, 4.564, 5.702], [8.368, 8.141, 2.239], [4.606, 1.886, 9.245], [4.984, 3.134, 3.937], [10.399, 3.744, 2.363], [2.42, 8.072, 5.535], [9.533, 1.816, 7.605], [3.502, 2.141, 6.336], [3.745, 7.306, 1.622], [8.524, 7.604, 3.564], [6.241, 5.255, 6.294], [9.169, 9.193, 1.788], [4.911, 0.312, 3.681], [9.421, 0.546, 9.821], [9.939, 8.14, 5.623], [1.943, 5.692, 6.002], [1.459, 6.786, 3.736], [4.043, 3.409, 0.661], [5.154, 9.546, 4.183], [7.32, 4.618, 5.502], [0.82, 6.446, 9.938], [9.491, 8.348, 4.386], [2.911, 9.181, 6.0], [1.221, 5.872, 7.236], [9.394, 3.489, 5.751], [9.806, 2.415, 2.089], [0.62, 5.829, 3.134], [2.968, 4.156, 2.685], [10.464, 4.587, 3.524], [5.417, 9.794, 8.57], [1.892, 3.533, 7.901], [5.443, 8.417, 3.396], [6.879, 3.59, 2.038], [1.778, 2.547, 8.898], [0.855, 6.791, 0.746], [5.254, 10.429, 7.355], [4.604, 3.286, 9.854], [0.606, 5.807, 1.676], [1.98, 6.871, 5.082], [5.781, 6.541, 5.928], [2.173, 1.753, 3.74], [1.297, 4.824, 8.188], [5.32, 7.588, 6.69], [10.481, 8.169, 6.819], [8.368, 2.411, 8.241], [2.584, 3.333, 6.553], [2.551, 0.635, 0.221], [1.236, 8.111, 1.126], [8.12, 3.731, 6.305], [6.855, 4.784, 1.393], [5.093, 0.742, 2.301], [5.073, 4.392, 9.189], [0.66, 4.121, 10.502]], "Si": [[4.812, 9.204, 5.987], [5.168, 5.985, 10.14], [6.872, 3.244, 4.021], [5.107, 2.659, 2.131], [1.274, 1.893, 5.611], [9.374, 9.372, 10.496], [4.956, 1.78, 7.411], [1.659, 10.468, 2.892], [5.822, 6.694, 4.071], [8.036, 2.316, 1.359], [5.655, 7.861, 8.46], [2.554, 2.358, 0.884], [8.667, 1.403, 3.352], [2.105, 0.06, 6.913], [0.236, 9.752, 7.901], [3.968, 1.723, 4.538], [3.968, 4.73, 4.196], [2.861, 1.038, 8.991], [7.821, 1.51, 9.8], [0.016, 1.449, 0.524], [5.127, 8.587, 1.568], [7.168, 7.608, 0.958], [2.305, 8.062, 2.617], [5.634, 0.467, 9.998], [5.943, 4.05, 7.617], [9.963, 9.878, 3.332]]}}, "run_times": ["melt and quenches on learned NEPs in LAMMPS, and an anneal on PET-MAD-S 1.6, 6 runs (100 atoms): 6,305 to 7,276 s each on 4 vCPUs (AMD EPYC).", "r²SCAN+rVV10 relaxation in VASP, 6 runs (100 atoms): 384 to 872 s each on 16 vCPUs (AMD EPYC).", "r²SCAN response to a field in VASP, with no result, 3 runs: 92 to 97 s each on 16 vCPUs (AMD EPYC).", "r²SCAN+rVV10 elastic constants in VASP, 6 runs (100 atoms): 699 to 1,210 s each on 16 vCPUs (AMD EPYC, Intel Xeon).", "HSE06 levels in VASP, 4 runs (100 atoms): 81 to 232 s each on 16 vCPUs (AMD EPYC, Intel Xeon).", "r²SCAN optical spectrum in VASP, 4 runs (100 atoms): 422 to 500 s each on 16 vCPUs (AMD EPYC).", "r²SCAN response to a field in VASP (100 atoms): 3,805 s on 16 vCPUs (AMD EPYC).", "r²SCAN+rVV10 force constants in VASP (100 atoms): 713 s on 16 vCPUs (AMD EPYC)."]}